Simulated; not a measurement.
{"formula": "Ni4Zn", "space_group": "R-3m", "property": "relaxed structure and formation energy", "method": {"name": "r²SCAN", "program": "dft", "known_error": "On magnetic metals in our tests, it missed measured formation enthalpies by 0.08 eV per atom and volumes by 2% on average. Its competing phases and elements may have used any of our builds. Put on one zero, their energies agreed within 0.13 meV per atom in nine of ten, but about one magnetic run in fifty ended in another state."}, "notes": ["A learned potential took the relaxation's first steps, and DFT finished it. No distortion of lower symmetry was looked for, except any that an order of spins or orbitals brings, so the crystal may be unstable against one.", "The hull is built from a list of measured and predicted phases of these elements, in the same method. Most of those were relaxed by a learned potential and then loosely by DFT, which in a few left the potential's cell as it was.", "In our tests the cohesive energies of 22 transition metals missed by 0.4 eV per atom on average, and a compound carries its elements' errors in proportion.", "The states at the Fermi level are averaged over about 0.1 eV.", "A label such as Ni1 counts that element's sites, in the structure's order.", "The formation energy is relative to ferromagnetic fcc Ni and hcp Zn.", "The relaxed crystal is itself among the listed phases, one from the Materials Project.", "r²SCAN can give a metal moments that are too large, or that the real one lacks, and can choose the wrong order."], "caution": "Some of these results are doubtful; see the notes after them.", "values": {"formation_energy_eV_per_atom": -0.026, "energy_above_hull_meV_per_atom": 75, "cohesive_energy_eV_per_atom": 4.04, "band_gap_eV": 0.0, "states_at_fermi_level_per_eV_per_atom": 1.0, "unenhanced_sommerfeld_coefficient_mJ_per_K2_per_mol_of_atoms": 2.37, "density_g_per_cm3": 9.09, "volume_Å3_per_atom": 10.97, "magnetic_order": "antiferromagnetic", "kind_of_order_is_decided_in_this_method": false, "net_moment_μB_per_formula_unit": 0.0, "dimensions_of_bonding": 3, "is_polar": false, "nearest_neighbours_Å": {"Ni–Ni": 2.45, "Zn–Zn": 2.51}, "neighbours": {"Ni1": "12 Ni (3 at 2.45, 3 at 2.46 and 6 at 2.51 Å) [cuboctahedron]", "Ni2": "9 Ni (3 at 2.46 and 6 at 2.51 Å) and 3 Zn at 2.53 Å [cuboctahedron]", "Zn": "6 Zn at 2.51 Å and 6 Ni at 2.53 Å [cuboctahedron]"}, "lowest_mixture_of_other_formulas": [{"formula": "Ni", "share_of_atoms": 0.6}, {"formula": "NiZn", "space_group": "P4/mmm", "share_of_atoms": 0.4, "formation_energy_eV_per_atom": -0.254, "structure_is_from": "the Materials Project"}], "energy_above_that_mixture_meV_per_atom": 75}, "structure": {"cell": {"a": 2.506, "c": 30.263}, "sites": [["Ni", "6c", 0, 0, 0.1993], ["Ni", "6c", 0, 0, 0.4018], ["Zn", "3a", 0, 0, 0]], "relaxed_in": "r²SCAN", "before_relaxation": {"source": "a calculated one from the Alexandria database", "space_group": "R-3m", "cell": {"a": 2.534, "c": 30.56}, "sites": [["Ni", "6c", 0, 0, 0.1995], ["Ni", "6c", 0, 0, 0.4014], ["Zn", "3a", 0, 0, 0]]}}, "notes_on_the_results": {"notes": ["Another structure of this formula, one from Alexandria in space group I4/m, lies 56 meV per atom below the crystal. That structure has a formation energy of −0.083 eV per atom and 10.9 Å³ per atom, and is listed with 5 atoms in its primitive cell. On its own mesh of k-points, that structure's gap is zero in r²SCAN.", "The magnetic order is undecided, since the lowest states are too close to rank with confidence."]}, "run_times": {"relaxation_and_ground_state": ["The learned potential PET-OMat, first guess at the structure, which DFT may not use (5 atoms): 9 s on 4 vCPUs (AMD EPYC).", "r²SCAN single point, 15 runs: from 6 s (5 atoms, 675 k-points, light settings) to 72 s (5 atoms, 675 k-points, spin-polarised, light settings) on 4 vCPUs (Intel Xeon), summing to 5.9 min.", "r²SCAN single point, 10 runs (spin-polarised): from 6 s (10 atoms, 392 k-points, light settings) to 35 s (20 atoms, 400 k-points, light settings) on 16 vCPUs, summing to 2.7 min.", "r²SCAN relaxation (5 atoms, 675 k-points, spin-polarised, 5 steps): 25 s on 4 vCPUs (Intel Xeon).", "r²SCAN relaxation, 3 runs (spin-polarised): from 12 s (5 atoms, 1,600 k-points, 4 steps) to 23 s (10 atoms, 405 k-points, 5 steps) on 16 vCPUs, summing to 56 s.", "r²SCAN single point (5 atoms, 675 k-points, spin-polarised, light settings): 90 s on 4 vCPUs (Intel Xeon).", "r²SCAN single point with band energies (10 atoms, 800 k-points, bands at 266 k-points, spin-polarised): 31 s on 16 vCPUs (AMD EPYC).", "Together these used 99 vCPU-minutes."]}}